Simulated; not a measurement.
{"material": "amorphous SiO₂/largely crystalline HfO₂ with an oxide layer of B, at 10.9×10¹⁴ cations/cm²", "family": "thinner and thicker dipole layers between amorphous silica and largely crystalline hafnia", "design": {"dopant": "B", "codopant": null, "share": 50, "cations": 12}, "added_cations_1e14_per_cm2": {"B": 10.88}, "method": "Learned potentials made this structure. NEP89 quenched the two films, and PET-MAD relaxed them, and then, with every mass set to 25 u, melted the middle of the stack at 5000 K, held it at 3200 K for 4.5 ps, cooled it to 1400 K in 9 ps and then to 100 K, and relaxed it. r²SCAN at 500 eV (PAW, Γ point, dipole correction) then relaxed it for up to 12 steps, towards 0.12 eV/Å. Atoms tagged 0 stayed where the potentials put them, and those tagged 2 moved as one body. The undoped stacks' and crystalline oxides' values were calculated beforehand in the DFT code, with the same PAW files. A threshold shift is the vacuum step of a blank, which is the same stack with a layer of HfO₂, less this stack's. The blank's layer has as many cations as this one. What HSE06 adds to the blank is taken from a blank with eight. No cell was tested for whether bonds still join the silica to the hafnia.", "check_against_measurements": "At this dose the method failed its check. With La, Al and Y, mean shifts from the blank were 0.37 V off, where predicting no shift gives 0.29, though the three came out in the measured order. From the stack with no layer, which wasn't the check's zero, they were 0.20 V off. The measured values were interpolated or scaled from other doses, and the other elements and quantities are unchecked at this one. No measured shift was compared for B.", "limits": "There is no silicon channel, gate metal or fixed charge, and the layer was put at the interface by hand. The potentials have no explicit long-range electrostatics. PET-MAD's energies favour large dipoles more than r²SCAN's do, so it probably exaggerates differences between layers. The slab's free faces can set its gap. The melt's height is fixed by an assumed volume for each oxide, which the added thickness mostly repeats.", "note": "This is one small glass. Its step scatters from glass to glass by 0.6 to 1.2 V, depending on the layer, so only the mean of many is a prediction. A state's shares are as the DFT code divides it among the atoms, and another division would give other shares.", "zero_of_the_shifts": "The blank only adds HfO₂ to HfO₂, which should shift nothing, yet its vacuum step lies 0.41 ± 0.05 V from that of the stack with no layer, for an unknown cause. So the zero of these shifts is unsure by about that much, and those from the blank were mostly more negative than the measured ones. This layer's mean shift is negative from the blank and positive from the stack with no layer, so the calculation doesn't show which way it moves a threshold.", "threshold_shift_of_all_cells_V": {"mean": -0.184, "standard_error": 0.105, "cells": 127, "mean_from_the_stack_with_no_layer": 0.22}, "r2SCAN": {"vacuum_step_hafnia_less_silica_eV": -1.773, "slab_gap_eV": 2.64, "highest_filled_state_shares": {"Si": 0.07, "O": 0.93, "Hf": 0.0, "B": 0.0}, "lowest_empty_state_shares": {"Si": 0.0, "O": 0.39, "Hf": 0.6, "B": 0.0}, "threshold_shift_V": 1.068, "largest_force_left_eV_per_angstrom": 0.147, "dopants": {"B": {"effective_coordination_number": 2.97, "oxygen_bond_angstrom": 1.366, "share_of_its_oxygens_on_Si": 0.29, "share_of_its_oxygens_on_Hf": 0.25}}, "Si_O_Si_bridges": 43, "oxygens_on_one_Si": 9, "O_O_bonds": 0}, "structure_from_the_learned_potentials": {"cell_angstrom": [10.5, 10.5, 30.0], "elements": "Si Si O O Si O Si O O O O O Si O O O Si O O O O Si O O Si O O O O O Si O O O O O O Si O O Si O O O Si O O O O O O Si O Si O O O Si O Si Si O Si Si Si Si Si O Si O Si O O O O Hf O Hf O O Hf O O Hf Hf Hf O Hf Hf O Hf O O O O O O O O Hf Hf O O O Hf Hf O Hf O O O O O Hf O O Hf Hf O O O Hf O O O O O Hf O O O Hf Hf O O O O Hf Hf Hf O O O O O B O B O B B B O O B O B O O B O B O O O B O O O O O B B O", "tags": "111011001010100101001111001110011000111011100111001000000111101000000110222122221111121121111222212122212212221121122211112111211122212211212121111111111111111111111111111111", "positions_angstrom": [[10.152, 7.434, 11.709], [10.109, 4.587, 11.477], [9.557, 7.571, 10.204], [8.092, 8.083, 7.943], [0.213, 2.814, 9.251], [8.923, 7.675, 12.72], [3.524, 4.917, 7.968], [3.116, 3.634, 7.024], [2.993, 9.176, 10.99], [4.098, 6.416, 5.477], [3.615, 1.549, 11.931], [0.769, 2.7, 6.048], [2.319, 8.723, 12.362], [2.774, 8.664, 6.447], [2.64, 6.227, 7.61], [7.588, 1.312, 9.923], [5.498, 5.743, 6.109], [0.281, 4.234, 10.036], [1.29, 6.825, 5.521], [4.812, 10.078, 6.041], [4.588, 7.72, 9.296], [4.78, 3.864, 10.333], [0.279, 5.961, 11.979], [5.139, 10.207, 10.397], [6.309, 0.128, 6.235], [5.06, 5.32, 7.616], [6.569, 8.032, 13.67], [4.356, 3.763, 11.876], [3.539, 4.419, 9.505], [6.863, 2.955, 7.678], [2.055, 2.389, 7.004], [5.183, 2.237, 9.767], [2.976, 7.373, 12.973], [10.346, 6.828, 7.862], [1.585, 2.335, 8.562], [8.13, 5.674, 8.956], [2.225, 9.781, 13.612], [7.551, 0.637, 11.447], [6.201, 1.303, 12.082], [6.619, 6.899, 6.053], [10.237, 1.782, 11.999], [10.389, 1.701, 10.38], [6.953, 6.922, 11.187], [3.594, 10.123, 8.476], [2.75, 7.057, 6.216], [8.498, 4.788, 11.377], [6.163, 4.596, 10.21], [7.466, 9.524, 11.564], [6.418, 1.572, 5.476], [9.166, 7.465, 5.621], [8.796, 1.142, 12.319], [3.431, 10.082, 6.87], [10.021, 4.987, 6.11], [7.791, 7.989, 6.336], [2.642, 0.963, 6.506], [6.151, 4.342, 5.502], [6.517, 0.387, 7.82], [6.822, 7.124, 15.018], [0.754, 8.531, 11.98], [4.065, 9.108, 9.716], [4.924, 1.078, 11.125], [9.66, 3.036, 8.031], [7.415, 5.556, 10.438], [9.029, 7.041, 8.782], [10.364, 6.546, 6.251], [6.956, 3.012, 6.045], [6.589, 1.735, 8.706], [8.534, 3.008, 5.649], [9.867, 3.431, 6.456], [10.37, 3.334, 12.46], [7.411, 8.06, 12.267], [7.341, 9.453, 5.782], [5.991, 7.361, 24.518], [8.383, 9.11, 22.511], [3.183, 0.36, 24.466], [5.787, 4.061, 18.706], [5.662, 2.111, 22.707], [9.8, 0.357, 22.996], [5.99, 0.361, 24.518], [3.134, 9.112, 22.509], [0.352, 7.577, 19.035], [7.008, 0.164, 20.446], [9.189, 2.087, 18.977], [3.268, 2.193, 19.99], [0.181, 3.727, 19.23], [7.134, 9.11, 24.096], [2.013, 7.155, 20.046], [7.858, 2.16, 20.463], [4.549, 7.361, 22.992], [1.308, 1.877, 19.672], [3.221, 8.959, 20.359], [0.287, 10.47, 14.837], [7.146, 5.629, 18.439], [5.662, 5.61, 22.706], [3.133, 2.112, 22.509], [0.741, 0.357, 24.522], [3.133, 5.614, 22.509], [3.74, 0.915, 18.538], [8.431, 3.862, 24.47], [8.281, 5.71, 20.24], [1.886, 5.608, 24.096], [5.99, 3.862, 24.52], [0.411, 9.109, 22.708], [0.93, 7.396, 17.179], [7.136, 5.61, 24.097], [1.886, 2.108, 24.096], [9.486, 3.869, 20.882], [7.135, 2.11, 24.097], [0.741, 3.859, 24.524], [3.182, 3.86, 24.464], [9.579, 7.407, 20.857], [4.342, 7.355, 20.977], [8.383, 2.112, 22.512], [5.896, 7.26, 18.279], [9.58, 0.328, 20.887], [3.183, 7.361, 24.468], [9.798, 7.358, 22.997], [4.55, 3.862, 22.992], [4.167, 0.323, 20.855], [2.264, 7.086, 15.246], [7.066, 4.07, 20.394], [3.328, 5.626, 20.393], [0.411, 5.608, 22.71], [6.063, 2.131, 19.354], [9.479, 9.132, 18.833], [9.917, 5.661, 18.981], [0.41, 2.109, 22.711], [5.502, 0.222, 18.955], [4.381, 3.847, 20.75], [1.46, 9.518, 19.484], [0.742, 7.358, 24.521], [1.887, 9.107, 24.095], [9.799, 3.858, 22.997], [0.389, 1.002, 16.98], [8.432, 7.361, 24.471], [8.432, 0.359, 24.469], [8.406, 7.157, 15.464], [8.272, 9.114, 20.47], [4.55, 0.362, 22.993], [0.03, 0.426, 19.109], [5.661, 9.111, 22.706], [4.671, 8.819, 18.904], [8.383, 5.613, 22.511], [3.778, 3.368, 18.162], [0.509, 3.382, 17.271], [7.421, 4.582, 14.733], [6.495, 5.573, 14.59], [1.121, 2.26, 16.885], [8.941, 10.335, 16.343], [3.747, 2.769, 12.596], [2.764, 6.587, 14.07], [10.166, 0.28, 15.983], [6.907, 10.116, 17.607], [6.46, 3.365, 16.997], [3.299, 3.221, 16.891], [3.384, 2.94, 13.879], [1.084, 6.916, 15.918], [3.662, 4.123, 15.931], [4.575, 5.842, 18.749], [6.877, 2.649, 15.93], [2.418, 2.198, 16.536], [7.658, 0.264, 16.674], [7.107, 7.577, 19.961], [8.755, 4.864, 14.904], [0.101, 6.216, 15.273], [9.251, 6.105, 15.233], [7.054, 3.267, 14.718], [0.875, 0.991, 12.787], [5.96, 7.525, 16.317], [7.163, 1.315, 15.969], [3.118, 5.275, 13.923], [1.146, 0.094, 13.768], [3.384, 4.137, 14.59], [1.902, 4.297, 19.981]]}, "structure_after_r2SCAN": {"cell_angstrom": [10.5, 10.5, 30.0], "elements": "Si Si O O Si O Si O O O O O Si O O O Si O O O O Si O O Si O O O O O Si O O O O O O Si O O Si O O O Si O O O O O O Si O Si O O O Si O Si Si O Si Si Si Si Si O Si O Si O O O O Hf O Hf O O Hf O O Hf Hf Hf O Hf Hf O Hf O O O O O O O O Hf Hf O O O Hf Hf O Hf O O O O O Hf O O Hf Hf O O O Hf O O O O O Hf O O O Hf Hf O O O O Hf Hf Hf O O O O O B O B O B B B O O B O B O O B O B O O O B O O O O O B B O", "tags": "111011001010100101001111001110011000111011100111001000000111101000000110222122221111121121111222212122212212221121122211112111211122212211212121111111111111111111111111111111", "positions_angstrom": [[10.167, 7.44, 11.682], [10.118, 4.593, 11.469], [9.55, 7.574, 10.195], [8.092, 8.083, 7.943], [0.214, 2.819, 9.244], [8.946, 7.702, 12.694], [3.524, 4.917, 7.968], [3.116, 3.634, 7.024], [3.058, 9.032, 10.836], [4.098, 6.416, 5.477], [3.572, 1.422, 11.76], [0.769, 2.7, 6.048], [2.378, 8.639, 12.206], [2.774, 8.664, 6.447], [2.64, 6.227, 7.61], [7.612, 1.353, 9.912], [5.498, 5.743, 6.109], [0.285, 4.241, 10.028], [1.29, 6.825, 5.521], [4.812, 10.078, 6.041], [4.734, 7.714, 9.091], [4.792, 3.832, 10.314], [0.287, 5.969, 11.968], [5.204, 10.131, 10.337], [6.309, 0.128, 6.235], [5.06, 5.32, 7.616], [6.565, 8.128, 13.575], [4.348, 3.627, 11.833], [3.551, 4.409, 9.504], [6.863, 2.955, 7.678], [2.055, 2.389, 7.004], [5.195, 2.206, 9.718], [2.985, 7.253, 12.783], [10.346, 6.828, 7.862], [1.585, 2.335, 8.562], [8.13, 5.674, 8.956], [2.33, 9.749, 13.405], [7.573, 0.665, 11.423], [6.179, 1.252, 12.035], [6.619, 6.899, 6.053], [10.249, 1.798, 11.994], [10.388, 1.711, 10.377], [6.968, 6.939, 11.16], [3.594, 10.123, 8.476], [2.75, 7.057, 6.216], [8.508, 4.8, 11.375], [6.173, 4.571, 10.245], [7.554, 9.551, 11.488], [6.418, 1.572, 5.476], [9.166, 7.465, 5.621], [8.791, 1.196, 12.318], [3.431, 10.082, 6.87], [10.021, 4.987, 6.11], [7.791, 7.989, 6.336], [2.642, 0.963, 6.506], [6.151, 4.342, 5.502], [6.517, 0.387, 7.82], [6.672, 7.036, 14.79], [0.791, 8.529, 11.882], [4.157, 9.038, 9.599], [4.938, 1.002, 11.038], [9.66, 3.036, 8.031], [7.416, 5.557, 10.43], [9.029, 7.041, 8.782], [10.364, 6.546, 6.251], [6.956, 3.012, 6.045], [6.589, 1.735, 8.706], [8.534, 3.008, 5.649], [9.867, 3.431, 6.456], [10.394, 3.346, 12.454], [7.45, 8.101, 12.201], [7.341, 9.453, 5.782], [5.676, 6.978, 24.096], [8.069, 8.727, 22.089], [2.869, -0.022, 24.043], [5.465, 3.635, 18.341], [5.348, 1.728, 22.285], [9.486, -0.026, 22.574], [5.676, -0.021, 24.096], [2.819, 8.729, 22.086], [0.054, 7.217, 18.651], [6.719, -0.29, 19.807], [8.875, 1.703, 18.572], [2.999, 1.761, 19.619], [-0.108, 3.347, 18.828], [6.82, 8.727, 23.673], [1.764, 6.792, 19.548], [7.539, 1.716, 20.044], [4.234, 6.978, 22.569], [1.018, 1.492, 19.27], [2.965, 8.627, 19.91], [0.214, 10.059, 14.487], [6.833, 5.196, 18.048], [5.348, 5.227, 22.284], [2.818, 1.729, 22.087], [0.427, -0.025, 24.099], [2.818, 5.231, 22.087], [3.377, 0.455, 18.138], [8.117, 3.479, 24.048], [8.002, 5.286, 19.823], [1.572, 5.225, 23.674], [5.676, 3.479, 24.098], [0.097, 8.727, 22.286], [0.575, 7.11, 16.788], [6.821, 5.227, 23.674], [1.572, 1.726, 23.674], [9.2, 3.49, 20.473], [6.821, 1.727, 23.674], [0.426, 3.476, 24.102], [2.867, 3.478, 24.042], [9.302, 7.02, 20.442], [4.054, 6.985, 20.538], [8.068, 1.729, 22.09], [5.576, 6.824, 17.988], [9.242, -0.044, 20.472], [2.868, 6.978, 24.045], [9.484, 6.976, 22.574], [4.235, 3.479, 22.57], [3.838, -0.048, 20.468], [1.825, 6.923, 14.819], [6.793, 3.637, 19.979], [3.005, 5.243, 19.984], [0.096, 5.226, 22.287], [5.631, 1.728, 19.09], [9.16, 8.771, 18.406], [9.628, 5.278, 18.572], [0.096, 1.726, 22.289], [5.233, -0.099, 18.308], [4.08, 3.479, 20.355], [1.135, 9.14, 19.133], [0.428, 6.976, 24.099], [1.573, 8.725, 23.673], [9.484, 3.476, 22.575], [0.13, 0.641, 16.59], [8.118, 6.978, 24.049], [8.118, -0.024, 24.047], [8.223, 6.848, 15.292], [7.983, 8.709, 20.052], [4.236, -0.021, 22.571], [-0.263, 0.055, 18.704], [5.347, 8.729, 22.283], [4.482, 8.491, 18.506], [8.068, 5.23, 22.089], [3.468, 2.939, 17.821], [0.247, 3.006, 16.884], [6.968, 4.473, 14.37], [6.229, 5.599, 14.139], [0.86, 1.892, 16.487], [8.713, 10.02, 15.805], [3.644, 2.626, 12.444], [2.544, 6.425, 13.772], [9.984, -0.091, 15.549], [6.554, 10.204, 16.836], [6.099, 2.825, 16.65], [2.97, 2.902, 16.552], [3.122, 2.778, 13.668], [0.724, 6.587, 15.55], [3.243, 3.949, 15.714], [4.249, 5.403, 18.337], [6.587, 2.44, 15.448], [2.155, 1.856, 16.124], [7.501, 0.179, 15.996], [6.836, 7.139, 19.595], [8.312, 4.546, 14.674], [-0.193, 5.718, 15.02], [8.951, 5.718, 15.014], [6.373, 3.253, 14.35], [0.893, 0.997, 12.764], [5.782, 7.337, 16.095], [7.322, 1.303, 15.241], [2.885, 5.111, 13.665], [1.167, -0.06, 13.568], [3.073, 3.975, 14.355], [1.582, 3.926, 19.608]]}, "run_times": ["melt and quench of 2 cells with the learned potential PET-MAD, 64 runs (174 atoms): 2,327 to 4,877 s each on 4 vCPUs (AMD EPYC, Intel Xeon).", "r²SCAN relaxation, 128 runs (174 atoms): 106 to 581 s each on 16 vCPUs (AMD EPYC, Intel Xeon).", "HSE06 single point, 4 runs (174 atoms): 406 to 969 s each on 16 vCPUs (AMD EPYC, Intel Xeon)."]}